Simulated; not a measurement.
{"formula": "Mo4(P4O13)(PO4)(P2O7)", "space_group": "P-1", "property": "magnetic ground state among collinear orders", "method": {"name": "r²SCAN+U (U = 2.7 eV on Mo)", "program": "dft", "known_error": "On oxides and halides with a U in our tests, it told rightly whether a magnet has a net moment or is an antiferromagnet in 158 of 184, missed measured ordered moments by 0.3 μB on average, and gave an order to 10 of 11 that really have none. Its competing phases and elements may have used any of our builds. Put on one zero, their energies agreed within 0.13 meV per atom in nine of ten, but about one magnetic run in fifty ended in another state."}, "notes": ["The moments are spins alone, and a site's is that within a sphere whose radius is about 0.4 of its atom's shortest bond. That holds only a third to three quarters of a 4d or 5d ion's spin.", "A label such as Mo1 counts that element's sites, in the structure's order.", "The gap in r²SCAN+U may be too narrow, but a U on Mo or W can also open a gap in a crystal that is really a metal."], "caution": "Some of these results are doubtful; see the notes after them.", "structure": {"cell": {"a": 10.437, "b": 10.392, "c": 10.975, "alpha": 108.62, "beta": 111.97, "gamma": 104.6}, "sites": [["Mo", "2i", 0.0011, 0.1087, 0.2566], ["Mo", "2i", 0.0128, 0.6657, 0.8861], ["Mo", "2i", 0.4846, 0.8274, 0.4127], ["Mo", "2i", 0.498, 0.3857, 0.0756], ["P", "2i", 0.237, 0.1766, 0.1203], ["P", "2i", 0.2422, 0.9682, 0.2435], ["P", "2i", 0.2447, 0.5335, 0.046], ["P", "2i", 0.2494, 0.6088, 0.4815], ["P", "2i", 0.2721, 0.7756, 0.7664], ["P", "2i", 0.3044, 0.0554, 0.7411], ["P", "2i", 0.3102, 0.3805, 0.5669], ["O", "2i", 0.1127, 0.5018, 0.3356], ["O", "2i", 0.134, 0.2232, 0.1802], ["O", "2i", 0.1339, 0.9878, 0.6711], ["O", "2i", 0.1371, 1, 0.3004], ["O", "2i", 0.1315, 0.3989, 0.0335], ["O", "2i", 0.1448, 0.7772, 0.8016], ["O", "2i", 0.1414, 0.2872, 0.4714], ["O", "2i", 0.1473, 0.0625, 0.9615], ["O", "2i", 0.1676, 0.5729, 0.9249], ["O", "2i", 0.1709, 0.83, 0.1013], ["O", "2i", 0.1889, 0.6604, 0.5965], ["O", "2i", 0.3178, 0.1074, 0.2195], ["O", "2i", 0.3367, 0.6608, 0.2003], ["O", "2i", 0.3499, 0.5293, 0.5439], ["O", "2i", 0.3498, 0.7496, 0.4971], ["O", "2i", 0.3538, 0.4409, 0.7322], ["O", "2i", 0.3606, 0.9359, 0.7899], ["O", "2i", 0.358, 0.072, 0.6371], ["O", "2i", 0.3671, 0.3149, 0.1582], ["O", "2i", 0.3717, 0.4924, 0.008], ["O", "2i", 0.3824, 0.1994, 0.886], ["O", "2i", 0.3842, 0.7337, 0.8566], ["O", "2i", 0.3813, 0.9765, 0.3689], ["O", "2i", 0.4113, 0.3114, 0.5357]], "relaxed_in": "r²SCAN+U (U = 2.7 eV on Mo)", "starting_structure": "a calculated one from the Materials Project"}, "values": {"magnetic_order": "antiferromagnetic", "kind_of_order_is_decided_in_this_method": true, "net_moment_μB_per_formula_unit": 0.0, "site_moments_μB": {"Mo1": [1.67, -1.67], "Mo2": [1.71, -1.71], "Mo3": [1.69, -1.69], "Mo4": [1.11, -1.11], "O19": [0.03, -0.03]}, "list_of_orders": [{"order": "spins opposed in all of the Mo1–Mo2 pairs at 3.30 Å, none of the Mo4–Mo4 pairs at 3.36 Å and none of the Mo2–Mo4 pairs at 5.10 Å", "energy_meV_per_magnetic_atom": -13.6}, {"order": "spins opposed in all of the Mo1–Mo2 pairs at 3.30 Å, none of the Mo4–Mo4 pairs at 3.36 Å and all of the Mo2–Mo4 pairs at 5.10 Å", "energy_meV_per_magnetic_atom": -13.1}, {"order": "the ground state's order (spins opposed in all of the Mo1–Mo2 pairs at 3.30 Å and all of the Mo4–Mo4 pairs at 3.36 Å)", "energy_meV_per_magnetic_atom": -13.0}, {"order": "parallel spins", "energy_meV_per_magnetic_atom": 0}]}, "ground_state": {"method": "r²SCAN+U", "program": "dft", "energy_above_hull_meV_per_atom": 21}, "notes_on_the_results": {"notes": ["By their coarse meshes of k-points, the list's energies can be several meV off.", "Spins are opposed in all of the Mo1–Mo2 pairs at 3.21 Å and in all of the Mo4–Mo4 pairs at 3.30 Å.", "This is the lowest state found from 49 collinear starts. The list's distances and energies, per Mo, are from rougher runs with fewer k-points, on the structure relaxed from parallel spins. With the two compared states relaxed and with the full k-points, this state lies 18.8 meV per Mo below parallel spins. The order that is lowest in the list ends 0.4 meV per Mo above this one. The list leaves out further states, from −12.3 up.", "The electrons with a U may settle in several states, and this is the lowest that a search found in this cell.", "A U works against bonds between atoms of Mo or W, and favours moments in their place. In our tests the U stretched the Mo–Mo pairs of four halides 0.6 to 0.7 Å beyond their measured lengths, which r²SCAN alone missed by 0.2 to 0.3. It stretched two other crystals' by 0.2, and left several as they were. In this crystal, atoms of Mo or W have moments, and their polyhedra share edges or faces. Not all such neighbours really bond. But if these do, their moments, their couplings and the gap may be false, and a form with shorter bonds may be more stable. An oxide may also seem much more stable than it is: of 36 with such moments, the U lowered the energy above the hull in 28, and by over 100 meV per atom in 11."]}}